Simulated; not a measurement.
{"formula": "LiGeSe2", "space_group": "P-1", "property": "point defect", "of": {"defect": "Cl on Se's site", "site": ["Se", "2i", 0.2605, 0.6643, 0.0712]}, "method": {"name": "r²SCAN supercell at one k-point, searched from several starting structures in PBEsol, corrected for its size, and set against HSE06's band edges", "program": "VASP 6.6.1, with our DFT code for the band edges and the permittivity, and pydefect 0.10.1 for the correction"}, "notes": ["Only the nearest neighbours are listed, so longer bonds may be left out.", "The remaining notes are on the crystal's structure and ground state.", "The gap in r²SCAN is typically 20 to 30% too narrow, by our tests."], "caution": "Some of these results are doubtful; see the notes after them.", "values": {"host_band_gap_eV": 2.06, "stable_charges": [1, -1], "further_charges_may_be_stable": true, "transition_levels": [{"charges": "+1/-1", "above_valence_band_eV": 1.32, "below_conduction_band_eV": 0.75}], "formation_energy_with_fermi_level_at_valence_band_top_eV": {"+1": -0.18, "-1": 2.46}, "formation_energy_with_fermi_level_in_mid_gap_eV": 0.85, "growth_for_these_energies": {"favours_the_defect": "most", "chemical_potentials_from_elements_at_0_K_eV": {"Cl": -2.13, "Se": -0.48}, "in_equilibrium_with": ["elemental Ge", "solid GeSe₂ from the Materials Project", "solid LiCl from the Materials Project"]}}, "structure": {"cell": {"a": 6.873, "b": 8.739, "c": 10.722, "alpha": 74.21, "beta": 76.09, "gamma": 68.93}, "sites": [["Li", "1a", 0, 0, 0], ["Li", "1f", 0.5, 0, 0.5], ["Li", "2i", 0.0093, 0.3525, 0.6913], ["Li", "2i", 0.4697, 0.3136, 0.176], ["Ge", "2i", 0.0405, 0.0275, 0.2948], ["Ge", "2i", 0.0521, 0.742, 0.5962], ["Ge", "2i", 0.0674, 0.616, 0.947], ["Se", "2i", 0.231, 0.3289, 0.4197], ["Se", "2i", 0.2391, 0.1417, 0.0957], ["Se", "2i", 0.2438, 0.0181, 0.7482], ["Se", "2i", 0.2605, 0.6643, 0.0712], ["Se", "2i", 0.2735, 0.5305, 0.7441], ["Se", "2i", 0.2945, 0.7849, 0.3965]], "relaxed_in": "r²SCAN", "starting_structure": "a measured one from the Crystallography Open Database"}, "ground_state": {"method": "r²SCAN", "program": "our DFT code", "energy_above_hull_meV_per_atom": 0, "magnetic_order": "none"}, "notes_on_the_results": {"notes": ["Charges from +1 to −1 were calculated, in a supercell of 72 atoms whose images lie 11.8 Å apart. There, at one mean-value k-point, away from Γ, VASP relaxed 13 defect structures with PBEsol, and then, with r²SCAN, the best at each charge that the defect held. A relaxation stops, often at its first step in the second functional, once it is predicted to gain under 4 meV more in the first or 8 meV in the second, and that gain is counted. One that runs out of steps may have up to 50 meV left. The size correction (after Kumagai and Oba) uses a static permittivity of 11 to 22 by axis. Of three sites it is on the one that is lowest at a charge of +1, by 0.03 and 0.93 eV in PBEsol. Its other charges were started only there, and on another site its levels may differ. Of the six sites that Se has, only three were calculated.", "Aligned by the mean electrostatic potential, HSE06's valence-band top lies 0.30 eV below r²SCAN's, and its conduction-band bottom 0.20 eV above r²SCAN's, whose gap is 1.56 eV with the supercell's settings. Unless it is said below, a deep level stays put while those edges move, so its depth changes by that edge's shift.", "The level (+1/−1) takes more than one electron at once, but there the charge 0 lies 0.08 eV higher with its electron self-trapped (and its self-interaction taken out), so near that a negative U isn't shown.", "At a charge of +1, it has 1 Ge at 2.26 Å and 1 Li at 2.95 Å, where Se had 1 Ge at 2.30 Å and 1 Li at 2.77 Å, and lies 0.3 Å off the site. At a charge of −1, it has 2 Li at 2.34 to 2.47 Å and 1 Ge at 2.76 Å, where Se had 1 Ge at 2.30 Å and 1 Li at 2.77 Å, and lies 0.8 Å off the site.", "The following capture's numbers are only for information, and aren't settled, since one of its two states is never stable. At a charge of 0 the defect can capture a hole from the valence-band top, which frees 1.40 eV. The atoms then move, by 6.2 amu^½ Å in mass-weighted distance, and give 0.90 eV to phonons, so the emission peaks at 0.50 eV. Of that relaxation, 0.14 eV is the correction for the cell's size, mostly for the ions' polarisation beyond it. The motion and its forces are only those within the cell. By the forces that set off that motion, the phonons' mean energy is 18 meV, and so the Huang–Rhys factor is 50. That makes the band 0.30 eV wide at half its height in the cold, and 0.52 eV at 300 K. The two states' parabolas cross 0.07 eV up, which is the classical barrier to capture without light. Any error in HSE06's gap passes into these energies. This capture is at the level (+1/0), 1.40 eV above the valence-band top and 0.67 eV below the conduction-band bottom. That isn't among the levels above, since the state at a charge of 0 misses being stable by 0.08 eV where it comes nearest. In that state the electron traps itself. 28% of its orbital is on one Ge, with 32% in all on three Se and 14% on one Cl nearby. The Ge's bond to Cl, of 2.26 Å, lengthens by 0.24 Å, its 2 bonds to Se, of 2.39 Å, lengthen by between 0.09 and 0.16 Å, and its bond to Ge, of 2.43 Å, lengthens by 0.03 Å. The Ge moves 0.30 Å relative to those neighbours.", "With the Fermi level at the valence-band top, the formation energy is 1.22 eV at a charge of 0. By these runs that charge is never stable.", "Cl₂ is taken as no richer than at 1000 K and 1 bar, and all else is at 0 K. With the Fermi level less than 0.18 eV above the valence-band top its energy is below zero, so it would form until it had pushed the Fermi level back."], "on_the_method": {"known_error": "Twenty donors' levels were 0.15 eV from measured ones on average, but the seven deeper than 0.1 eV were 0.4 off and the worst 1.4; formation energies were 0.5 eV off for Schottky and Frenkel pairs, nearly all in halides, and a like calculation of neutral oxygen vacancies was 0.8 eV off."}}, "run_times": {"this_property": ["Our DFT code, r²SCAN single point (24 atoms, 18 k-points): 18 s on 4 vCPUs (AMD EPYC).", "Our DFT code, HSE06 single point with band energies (24 atoms, 18 k-points, bands at 4 k-points): 3.5 min on 32 vCPUs (AMD EPYC).", "Our DFT code, r²SCAN single point with band energies (24 atoms, 48 k-points, bands at 4 k-points): 17 s on 16 vCPUs (AMD EPYC).", "Our DFT code, r²SCAN DFPT Γ-point phonons, permittivity and Born charges with their ground state (24 atoms, 30 k-points, further k-points of its own for the field's response): 5.2 min on 16 vCPUs (AMD EPYC).", "Our DFT code, r²SCAN DFPT Γ-point phonons with their ground state (24 atoms, 120 k-points): 8.8 min on 16 vCPUs (AMD EPYC).", "pydefect, finite-size charge corrections, 26 runs: 2 to 6 s each on 4 vCPUs (AMD EPYC), summing to 87 s.", "Its runs, timed or not, include those on the perfect crystal, and any on an element, but not those behind its hull of competing phases."]}}